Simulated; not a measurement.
{"formula": "RbTlGeOSe2", "space_group": "C2/m", "property": "refractive index and optical absorption", "method": {"name": "r²SCAN+rVV10 by independent particles, moved to HSE06's gap, without excitons, local fields, phonons or spin–orbit coupling", "program": "dft", "known_error": "In our tests on 54 crystals with direct gaps over 1.2 eV, it missed the refractive index measured below the gap by 3% on average, while Abbe numbers were about a quarter too high, and absorption near the edge was often only half the measured."}, "notes": ["If p, d or f levels of Tl form a band edge, spin–orbit coupling mixes them, which can brighten a weak or forbidden transition, though not one that parity forbids, and can shrink the spread between polarisations.", "The onsets share the error of HSE06's gap. In our tests on 150 semiconductors to which it gave 1 to 4 eV, HSE06 missed the measured gap by 0.3 eV on average, and was up to about 1 eV too narrow in ionic ones.", "Coordinates of k are in the reciprocal axes of the conventional cell.", "The remaining notes are on the crystal's structure and ground state.", "The gap in r²SCAN+rVV10 is typically 20 to 30% too narrow, by our tests."], "caution": "Some of these results are doubtful; see the notes after them.", "values": {"refractive_index_at_long_wavelengths": 2.29, "electronic_permittivity": 5.22, "refractive_index_at_589_nm": 2.45, "refractive_index_at_589_nm_by_polarisation": {"perpendicular to the ab plane": 2.35, "along b": 2.36, "along a": 2.62}, "birefringence_at_long_wavelengths": 0.227, "birefringence_at_589_nm": 0.269, "abbe_number": 9.4, "onset_of_direct_absorption_at_1_per_μm_eV": 2.88, "onset_above_band_gap_eV": 0.17, "onset_of_direct_absorption_at_10_per_μm_eV": 3.51, "direct_absorption_at_589_nm_per_μm": 0, "efficiency_of_an_ideal_solar_cell_0.5_μm_thick_by_direct_absorption_percent": 6.2}, "structure": {"cell": {"a": 13.086, "b": 6.61, "c": 9.914, "beta": 129.23}, "sites": [["Rb", "4i", 0.2147, 0, 0.1137], ["Tl", "4i", 0.1061, 0, 0.3816], ["Ge", "4i", 0.4021, 0, 0.8295], ["O", "4g", 0, 0.3075, 0], ["Se", "4i", 0.1904, 0, 0.7376], ["Se", "4i", 0.426, 0, 0.6199]], "relaxed_in": "r²SCAN+rVV10", "starting_structure": "a calculated one from the Open Quantum Materials Database"}, "ground_state": {"method": "r²SCAN+rVV10", "program": "dft", "energy_above_hull_meV_per_atom": 29, "magnetic_order": "none"}, "notes_on_the_results": {"notes": ["Every transition is moved up by 0.49 eV, which makes the least direct gap 2.75 eV, as in HSE06. The band gap in HSE06 is 2.71 eV, and without phonons nothing is absorbed between the two.", "The transition across r²SCAN+rVV10's least direct gap, at a point near k = (0.02, 0.54, 0), is weak: its Kane energy 2|p|²/m is 0.16 eV, as a mean over polarisations. The first transition at that point whose mean Kane energy is 1 eV or more lies 0.78 eV higher.", "Some polarisation reaches 1 per μm at 2.83 eV, and at 3.57 eV all of them do, a spread of 0.74 eV. The first polarisation lies along b and the last at 27° from c, 90° apart.", "Up to 10 eV, the mean ε₂, smoothed by 0.1 eV, has peaks of 8.5 at 4.9 eV and 6.4 at 6.0 eV.", "Sunlight (AM1.5G) offers 3.9 mA/cm² above the band gap of 2.71 eV, of which a film 500 nm thick on a mirror, with no reflection at its front, absorbs 2.8. With only the radiative loss of a perfect absorber with that gap, a film's efficiency would be 6.2%.", "Spin–orbit coupling, which is left out, narrows the least direct gap by 0.13 eV, and may move the onsets by as much. The Abbe number would be lower, with the edge so near to blue light.", "The remaining notes are on the crystal's structure and ground state.", "The crystal's relaxation began in space group P-1 with 12 atoms in the primitive cell, and ended within 0.03 Å of the higher symmetry of space group C2/m."]}, "run_times": {"this_property": ["HSE06 single point with band energies (12 atoms, 40 k-points, bands at 8 k-points): 33 s on 16 vCPUs (AMD EPYC).", "r²SCAN+rVV10 single point with independent-particle optics (12 atoms, 60 k-points, 134 bands, k·p interpolation between the k-points): 30 s on 16 vCPUs (AMD EPYC).", "r²SCAN+rVV10 single point with independent-particle optics (12 atoms, 60 k-points, 1 k-point for the optics, 23 empty bands): 17 s on 16 vCPUs (AMD EPYC).", "Together these used 21 vCPU-minutes."]}}